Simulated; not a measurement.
{"formula": "Ba2Pb2Cu2TaO8Cl", "space_group": "P4/mmm", "property": "band gap", "method": {"name": "HSE06, without phonons or spin–orbit coupling", "program": "dft", "known_error": "In our tests on nine magnetic oxides of copper, HSE06's gap was always wider than the measured one, by 1.4 eV on average."}, "notes": ["Whether the gap is direct is judged in the zone of the magnetic cell, which is twice as large as the crystal's primitive cell and folds its bands.", "Spin–orbit coupling, which is left out, may narrow this gap.", "In our tests on 186 insulators with lead, it took 0.3 eV off the gap in the median, and up to 1.4.", "Excitations within a partly filled d shell can absorb light far below this gap.", "HSE06 with spin–orbit coupling isn't set up here for magnets.", "The remaining notes are on the crystal's structure and ground state.", "r²SCAN binds monovalent Cu in oxides too weakly against divalent Cu and the metal, by about 0.1 eV for each Cu atom in our test against measurement. So it makes Cu₂O unstable against CuO and Cu, though the real one is stable.", "r²SCAN can choose the wrong magnetic order, or give one to a crystal that really has none."], "values": {"band_gap_eV": 2.52, "gap_type": "direct", "least_direct_gap_eV": 2.52, "band_gap_with_spin_orbit_eV": null, "sizes_of_the_largest_moments_within_atomic_spheres_μB": {"Cu": 0.7}}, "structure": {"cell": {"a": 3.96, "c": 15.687}, "sites": [["Ba", "2g", 0, 0, 0.1507], ["Pb", "2g", 0, 0, 0.3801], ["Cu", "2h", 0.5, 0.5, 0.2778], ["Ta", "1c", 0.5, 0.5, 0], ["O", "2f", 0, 0.5, 0], ["O", "2h", 0.5, 0.5, 0.1252], ["O", "4i", 0, 0.5, 0.2879], ["Cl", "1d", 0.5, 0.5, 0.5]], "relaxed_in": "r²SCAN", "starting_structure": "a calculated one from the Materials Project"}, "ground_state": {"method": "r²SCAN", "program": "dft", "energy_above_hull_meV_per_atom": 6, "band_gap_eV": 0.6, "band_gap_with_spin_orbit_eV": 0.58, "magnetic_order": "antiferromagnetic"}, "notes_on_the_results": {"notes": ["The remaining notes are on the crystal's structure and ground state.", "The crystal's relaxation began in space group Amm2 with 16 atoms in the primitive cell, and ended within 0.03 Å of the higher symmetry of space group P4/mmm."]}, "run_times": {"this_property": ["HSE06 single point with band energies (32 atoms, 25 k-points, bands at 4 k-points, spin-polarised): 1.7 min on 32 vCPUs (Intel Xeon)."]}}